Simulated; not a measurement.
{"formula": "Zr2VAg", "space_group": "P4/mmm", "property": "magnetic ground state among collinear orders", "method": {"name": "r²SCAN", "program": "dft", "known_error": "On metals of V to Ni other than oxides and halides in our tests, it told rightly whether a magnet has a net moment or is an antiferromagnet in 82 of 96, made strong magnets' net moments 14% too large on average, and gave moments to 13 of 22 that have no magnetic order. Its competing phases and elements may have used any of our builds. Put on one zero, their energies agreed within 0.13 meV per atom in nine of ten, but about one magnetic run in fifty ended in another state."}, "notes": ["The moments are spins alone, and a site's is that within a sphere whose radius is about 0.4 of its atom's shortest bond.", "Plain r²SCAN's moments in the antiferromagnetic metals that we tested were about right where the measured ones are large, but 1 to 2 μB too high where those are about 2 μB or less. Plain r²SCAN also gives moments, small or large, to many metals that have no magnetic order."], "caution": "Some of these results are doubtful; see the notes after them.", "values": {"magnetic_order": "antiferromagnetic", "kind_of_order_is_decided_in_this_method": true, "net_moment_μB_per_formula_unit": 0.0, "site_moments_μB": {"Zr": [0.18, -0.18], "V": [1.93, -1.93]}, "list_of_orders": [{"order": "the ground state's order (spins opposed in none of the V–V pairs at 3.33 Å and all at 7.09 Å)", "energy_meV_per_magnetic_atom": -12.1}, {"order": "parallel spins", "energy_meV_per_magnetic_atom": 0}, {"order": "spins opposed in all of the V–V pairs at 3.33 Å and none at 7.09 Å", "energy_meV_per_magnetic_atom": 37}, {"order": "spins opposed in half of the V–V pairs at 3.33 Å and all at 7.09 Å", "energy_meV_per_magnetic_atom": 39}]}, "structure": {"cell": {"a": 3.319, "c": 7.115}, "sites": [["Zr", "2g", 0, 0, 0.2338], ["V", "1c", 0.5, 0.5, 0], ["Ag", "1d", 0.5, 0.5, 0.5]], "relaxed_in": "r²SCAN", "starting_structure": "a calculated one from the Alexandria database"}, "ground_state": {"method": "r²SCAN", "program": "dft", "energy_above_hull_meV_per_atom": 51}, "notes_on_the_results": {"notes": ["By their coarse meshes of k-points, the list's energies can be several meV off.", "Spins are parallel out to 6.64 Å, and opposed in all of the V–V pairs at 7.12 Å and in none at 7.42 Å. The spins form alternating (001) layers, 7.1 Å apart.", "This is the lowest state found from seven collinear starts. The list's distances and energies, per V, are from rougher runs with fewer k-points, on the structure relaxed from parallel spins. With the two compared states relaxed and with the full k-points, this state lies 12.0 meV per V below parallel spins. The list leaves out further states, from +43 up."]}}